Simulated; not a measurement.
{"formula": "CrCo2Os", "space_group": "Cmcm", "property": "plasma frequency and Fermi velocity", "method": {"name": "r²SCAN", "program": "The DFT code and BoltzTraP2 26.3.1", "known_error": "In our tests on 28 metals, its plasma frequencies missed the measured ones by 13% in the median and were mostly too high, most of all in the magnets Fe and FeSn, at 1.7 and 2.6 times the measured."}, "notes": ["BoltzTraP2 interpolated the bands from 360 irreducible k-points. The sums over the Fermi surface are at 300 K, without spin–orbit coupling. The plasma frequency is Drude's, unscreened. All electrons are taken to have one mean free path λ, which isn't calculated. Correlations that make electrons heavier are left out.", "These are the figures of the magnetic order that is given, and can change much with that order.", "The remaining notes are on the crystal's structure and ground state.", "r²SCAN puts the magnetic metals Cr, Fe and Co too low in energy beside many of their compounds, so one that has been made can seem unstable, most of all where that element is among its competing phases.", "r²SCAN can give a metal moments that are too large, or that the real one lacks, and can choose the wrong order."], "values": {"plasma_frequency_eV": 3.58, "rms_fermi_velocity_1e5_m_per_s": 3.26, "resistivity_times_mean_free_path_1e-16_ohm_m2": 13.9, "lowest_plasma_frequency_eV": 2.78, "highest_plasma_frequency_eV": 4.1, "resistivity_times_mean_free_path_along_best_axis_1e-16_ohm_m2": 10.4, "resistivity_times_mean_free_path_along_worst_axis_1e-16_ohm_m2": 21.8, "spin_polarisation_of_current_percent": 24}, "structure": {"cell": {"a": 5.165, "b": 8.951, "c": 4.126}, "sites": [["Cr", "4c", 0, 0.1659, 0.25], ["Co", "8g", 0.2513, 0.9206, 0.25], ["Os", "4c", 0, 0.6654, 0.25]], "relaxed_in": "r²SCAN", "starting_structure": "a calculated one from the Open Quantum Materials Database"}, "ground_state": {"method": "r²SCAN", "program": "dft", "energy_above_hull_meV_per_atom": 112, "magnetic_order": "ferrimagnetic"}, "notes_on_the_results": {"notes": ["The plasma frequency is 4.10 eV along c, 3.74 along b and 2.78 along a, with a root mean square of 3.58.", "The resistivity times λ is 10.4 × 10⁻¹⁶ Ω m² along c, 13.4 along b and 21.8 along a, with a harmonic mean of 13.9.", "The mean plasma frequency is 2.83 eV for the majority spin and 2.20 eV for the minority spin, which add in squares. In these sums the two spins have 0.39 and 0.16 states per eV and atom, with root-mean-square velocities of 3.06 and 3.71 × 10⁵ m/s. With one relaxation time, the current's spin polarisation is 24%, in favour of the majority spin."]}, "run_times": {"this_property": ["r²SCAN single point with band energies, 3 runs (8 atoms, 1,000 k-points, spin-polarised): from 16 s (bands at 138 k-points) to 37 s (bands at 360 k-points) on 16 vCPUs (Intel Xeon), summing to 88 s.", "BoltzTraP2, band interpolation and Boltzmann transport, 2 runs (8 atoms): 8 s (17 bands, 138 irreducible k-points) and 10 s (18 bands, 360 irreducible k-points) on 4 vCPUs (AMD EPYC).", "Together these used 25 vCPU-minutes."]}}